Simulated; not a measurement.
{"formula": "Ni2Pd3Pt3", "space_group": "Pmmm", "property": "relaxed structure and formation energy", "method": {"name": "r²SCAN", "program": "dft", "known_error": "On magnetic metals in our tests, it missed measured formation enthalpies by 0.08 eV per atom and volumes by 2% on average. Its competing phases and elements may have used any of our builds. Put on one zero, their energies agreed within 0.13 meV per atom in nine of ten, but about one magnetic run in fifty ended in another state."}, "notes": ["A learned potential took the relaxation's first steps, and DFT finished it. No distortion of lower symmetry was looked for, except any that an order of spins or orbitals brings, so the crystal may be unstable against one.", "The values with spin–orbit coupling rest on a further run, with no atom moved and the spins started along c. All the others leave it out.", "The hull is built from a list of measured and predicted phases of these elements, in the same method. Most of those were relaxed by a learned potential and then loosely by DFT, which in a few left the potential's cell as it was.", "In our tests the cohesive energies of 22 transition metals missed by 0.4 eV per atom on average, and a compound carries its elements' errors in proportion.", "The states at the Fermi level are averaged over about 0.1 eV.", "A label such as Pd1 counts that element's sites, in the structure's order.", "The formation energy is relative to ferromagnetic fcc Ni, fcc Pd (ferromagnetic in r²SCAN, unlike the real metal; the moments lower that metal by about 10 meV per Pd atom) and fcc Pt.", "Our list of phases has no other structure of this formula, so none was compared.", "r²SCAN can give a metal moments that are too large, or that the real one lacks, and can choose the wrong order."], "caution": "Some of these results are doubtful; see the notes after them.", "values": {"formation_energy_eV_per_atom": -0.043, "energy_above_hull_meV_per_atom": 53, "cohesive_energy_eV_per_atom": 4.87, "band_gap_eV": 0.0, "states_at_fermi_level_per_eV_per_atom": 1.13, "unenhanced_sommerfeld_coefficient_mJ_per_K2_per_mol_of_atoms": 2.67, "density_g_per_cm3": 14.93, "volume_Å3_per_atom": 14.2, "magnetic_order": "ferromagnetic", "kind_of_order_is_decided_in_this_method": false, "net_moment_μB_per_formula_unit": 3.78, "formation_energy_with_spin_orbit_eV_per_atom": -0.039, "band_gap_with_spin_orbit_eV": 0.0, "states_at_fermi_level_with_spin_orbit_per_eV_per_atom": 1.14, "dimensions_of_bonding": 3, "is_polar": false, "nearest_neighbours_Å": {"Ni–Pt": 2.71, "Pd–Pd": 2.71, "Pd–Pt": 2.71}, "neighbours": {"Ni": "6 Pt (4 at 2.71 and 2 at 2.72 Å) and 6 Pd at 2.72 Å [cuboctahedron]", "Pd1": "4 Pd at 2.71 Å, 4 Ni at 2.72 Å and 4 Pt at 2.72 Å [cuboctahedron]", "Pd2": "6 Pt (2 at 2.71 and 4 at 2.72 Å), 2 Pd at 2.71 Å and 4 Ni at 2.72 Å [cuboctahedron]", "Pt1": "8 Pd (4 at 2.71 and 4 at 2.72 Å) and 4 Ni at 2.72 Å [cuboctahedron]", "Pt2": "4 Ni at 2.71 Å, 4 Pd at 2.72 Å and 4 Pt at 2.72 Å [cuboctahedron]", "Pt3": "4 Ni at 2.71 Å, 4 Pd at 2.72 Å and 4 Pt at 2.72 Å [cuboctahedron]"}, "shortest_distances_of_other_pairs_Å": {"Ni–Ni": 3.82}, "lowest_mixture_of_other_formulas": [{"formula": "NiPdPt2", "space_group": "P4/mmm", "share_of_atoms": 0.5, "formation_energy_eV_per_atom": -0.12, "structure_is_from": "Alexandria"}, {"formula": "NiPd2Pt", "space_group": "P4mm", "share_of_atoms": 0.5, "formation_energy_eV_per_atom": -0.073, "structure_is_by_analogy": true}], "energy_above_that_mixture_meV_per_atom": 53}, "structure": {"cell": {"a": 3.851, "b": 3.848, "c": 7.666}, "sites": [["Ni", "2q", 0, 0, 0.2509], ["Pd", "1e", 0, 0.5, 0], ["Pd", "2t", 0.5, 0.5, 0.2492], ["Pt", "1b", 0.5, 0, 0], ["Pt", "1d", 0.5, 0, 0.5], ["Pt", "1g", 0, 0.5, 0.5]], "relaxed_in": "r²SCAN", "before_relaxation": {"source": "a calculated one from the Alexandria database", "space_group": "Pmmm", "cell": {"a": 3.873, "b": 3.875, "c": 7.741}, "sites": [["Ni", "2q", 0, 0, 0.2516], ["Pd", "1e", 0, 0.5, 0], ["Pd", "2t", 0.5, 0.5, 0.2491], ["Pt", "1b", 0.5, 0, 0], ["Pt", "1d", 0.5, 0, 0.5], ["Pt", "1g", 0, 0.5, 0.5]]}}, "notes_on_the_results": {"notes": ["The magnetic order is undecided, since the lowest states are too close to rank with confidence.", "A distortion to a lower symmetry shifts atoms by up to 0.04 Å, which is averaged out in the structure that is given."]}, "run_times": {"relaxation_and_ground_state": ["The learned potential PET-OMat, first guess at the structure, which DFT may not use (8 atoms): 7 s on 4 vCPUs (AMD EPYC).", "r²SCAN single point, 10 runs (8 atoms): from 9 s (72 k-points, spin-polarised) to 30 s (384 k-points, spin-polarised, light settings) on 4 vCPUs, summing to 3.6 min.", "r²SCAN single point, 20 runs (spin-polarised): from 11 s (8 atoms, 800 k-points) to 49 s (16 atoms, 192 k-points, light settings) on 16 vCPUs, summing to 7.9 min.", "r²SCAN relaxation, 8 runs (spin-polarised): from 7 s (8 atoms, 320 k-points, 4 steps) to 76 s (16 atoms, 400 k-points, 5 steps) on 16 vCPUs (AMD EPYC), summing to 4.7 min.", "r²SCAN single point, 2 runs (8 atoms, 392 k-points, spin-polarised, light settings): 2.0 to 5.1 min each on 4 vCPUs.", "r²SCAN single point with band energies (8 atoms, 800 k-points, bands at 304 k-points, spin-polarised): 28 s on 16 vCPUs (AMD EPYC).", "r²SCAN single point with density of states (8 atoms, 160 k-points, 1,280-point k-mesh for the density of states, spin-polarised): 14 s on 16 vCPUs (AMD EPYC).", "r²SCAN+SOC single point with density of states (8 atoms, 160 k-points, 1,280-point k-mesh for the density of states): 1.9 min on 16 vCPUs (Intel Xeon).", "Together these used 4.8 vCPU-hours."]}}